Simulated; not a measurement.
{"formula": "Sc5NbC4", "space_group": "C2/m", "property": "orbital make-up of the electronic states", "method": {"name": "r²SCAN, with Löwdin's projections of the states", "program": "our DFT code", "known_error": "In our tests on 61 crystals, our DFT code and VASP agreed within 0.05 eV on a centre and 1 point on a share nine times in ten, but another choice of orbitals often changes a share by 10 to 60% of itself, and typically moves a centre by 0.1 eV, or by 0.3 for an early metal's d and 0.7 for a metal's p."}, "notes": ["Our DFT code projects the states on free atoms' orbitals, made orthogonal by Löwdin's method, and our own script averages over energy, so counts and shares are approximate.", "A shell's centre is the mean energy of the middle 80% of its filled states, over all its element's atoms, and its marks are the means around their 10% and 90% points. Its count includes its share of the bonds, so a formally empty shell has one too.", "Energies are from the Fermi level, and states are counted down to −17 eV. A shell may have gaps between its marks, so its centre is a mean and needn't be a level. Weight in a distant band can pull a mark far out, and the centre too.", "Densities of states are of both spins, and are converged to about 5%, except beside narrow peaks and in dips. Those at the Fermi level are averaged over about 0.1 eV, so beside a steep edge they take in its tail.", "The rest of the states lies in shells that aren't named, such as most elements' outer s, or in no orbital, as between the atoms. Most metals' empty p shells aren't projected on, so their neighbours' counts and shares take in part of that weight.", "The d shell of Sc is wide enough to take in part of the neighbours' states, so its weight in the filled states and at the Fermi level can be too high."], "structure": {"cell": {"a": 14.276, "b": 3.264, "c": 6.582, "beta": 103.25}, "sites": [["Sc", "2a", 0, 0, 0], ["Sc", "4i", 0.3335, 0, 0.6477], ["Sc", "4i", 0.3397, 0, 0.1862], ["Nb", "2c", 0, 0, 0.5], ["C", "4i", 0.1639, 0, 0.5859], ["C", "4i", 0.4994, 0, 0.7443]], "relaxed_in": "r²SCAN", "starting_structure": "a calculated one from the Alexandria database"}, "values": {"filled_shells": {"Sc 3d": {"electrons_per_atom": 1.7, "centre_eV": null, "lower_mark_eV": null, "upper_mark_eV": -0.3}, "Nb 4d": {"electrons_per_atom": 3.8, "centre_eV": null, "lower_mark_eV": null, "upper_mark_eV": -1.0}, "C 2p": {"electrons_per_atom": 3.4, "centre_eV": -2.37, "lower_mark_eV": -3.9, "upper_mark_eV": -1.1}}, "states_at_the_fermi_level_per_eV_per_atom": 0.32, "mean_states_per_eV_per_atom_in_ranges_from_the_fermi_level": {"−1.5 to 0 eV": 0.53, "−0.3 to 0 eV": 0.56, "0 to 0.3 eV": 0.27, "0 to 1.5 eV": 0.41}, "shares_at_the_fermi_level_percent": {"Sc 3d": 63, "C 2p": 12, "Nb 4d": 10, "the rest": 15}, "states_at_the_fermi_level_per_eV_per_atom_of_its_element": {"Sc 3d": 0.4, "Nb 4d": 0.31, "C 2p": 0.095}}, "ground_state": {"method": "r²SCAN", "program": "our DFT code", "energy_above_hull_meV_per_atom": 18, "magnetic_order": "none"}, "notes_on_the_results": {"notes": ["Part of Sc 3d lies far down, among the s bands, which pull its lower mark down to −7.0 eV, and can pull its centre too, which comes out at −1.92 eV, so neither is given as a value.", "Part of Nb 4d lies far down, among the s bands, which pull its lower mark down to −8.8 eV, and can pull its centre too, which comes out at −3.31 eV, so neither is given as a value.", "Within 1.5 eV of the Fermi level the density of states, per eV and atom and averaged over about 0.1 eV, is highest (0.92) at the lower end of that range. Within 1.5 eV of the Fermi level it is lowest (0.26) at +0.20 eV."]}, "run_times": {"this_property": ["Our DFT code, r²SCAN single point with density of states (10 atoms, 726 k-points, 4,410-point k-mesh for the density of states): 60 s on 16 vCPUs (AMD EPYC)."]}}